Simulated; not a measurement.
{"material": "amorphous Si₆₈Al₁₈Ca₁₄ oxynitride with 25% N", "family": "silicate glasses and oxynitrides", "design": {"base": "Si", "second": "Al", "second_percent": 18, "third": "Ca", "third_percent": 14, "fourth": null, "fourth_percent": 0, "nitrogen": 25}, "nominal_atomic_percent": {"Al": 6.99, "Ca": 5.44, "N": 15.28, "O": 45.85, "Si": 26.42}, "method": "One cell of this glass, which learned potentials quenched from the melt and DFT then relaxed. One cell's values scatter about the glass's. Springs kept the hot anions from pairing. So fast a quench leaves more disorder than a real glass has, and the composition may really crystallise or unmix. VASP then calculated the cells in r²SCAN+rVV10 at one k-point, without spin. A cell counts as relaxed if no force is over 0.15 eV/Å. A learned potential proposes how the ions follow a strain or a field, and directions in which it slides are pinned. That can leave one cell's modulus a fifth too high. The moduli are Voigt's averages, an upper bound. Neighbours are counted within 1.32 times the cation's usual distance to its three nearest anions, and their means are over the cations. The mean bond length averages each kind of bond's median. The formation energy is from the elements' crystals and molecules, whose runs had their own cutoff and k-meshes, with no correction. The electrons' responses are plain r²SCAN's. The spectrum is of independent electrons on a finer mesh, with the empty bands raised by HSE06's shift. Tauc's line is fitted where α is 30,000 to 200,000 per cm, and no gap is given where it ends well below the cells' lowest transitions. The index is at 633 nm, from ε∞ in a finite field, with that spectrum's dispersion.", "check_against_measurements": {"summary": "Against measurements on dense films and bulk glasses of oxides and oxynitrides, this method's mean error, and its root-mean-square error in a change, were: density 1% low and 5% (45 cases); Young's modulus 18% low and 21% (29 cases); index 1% high and 3% (34 cases); dielectric constant κ 3% low and 37% (76 cases); Tauc gap 13% low and 23% (31 cases, and 1 with no value). Over amorphous materials of all sorts, they were 1% high and 2% for 50 bond lengths, and 1% high and 13% for 53 coordination numbers. No formation energy or thermal conductivity was compared.", "properties": {"density": {"bar": "met", "least_change_taken_as_resolved": "12%"}, "Young's modulus": {"bar": "missed, with an error in a change of 21% (23% among films), against a bar of 11% and 64% for predicting no change", "least_change_taken_as_resolved": "26%"}, "refractive index": {"bar": "missed, with an error in a change of 4.1% among films, against a bar of 3.5% and 19% for predicting no change", "least_change_taken_as_resolved": "7%"}, "dielectric constant κ": {"bar": "missed, with an error in a change of 37% (45% among films), against a bar of 15% and 90% for predicting no change", "least_change_taken_as_resolved": "57%"}, "Tauc gap": {"bar": "missed, with an error in a change of 23%, against a bar of 9% and 39% for predicting no change", "least_change_taken_as_resolved": "26%"}, "mean bond length": {"bar": "missed, with an error in a change of 2.7% among films, against a bar of 2% and 22% for predicting no change", "least_change_taken_as_resolved": "4%"}, "mean coordination number": {"bar": "missed, with an error in a change of 13% (15% among films), against a bar of 10% and 69% for predicting no change", "least_change_taken_as_resolved": "17%"}}}, "atoms_in_the_cell": {"Al": 7, "Ca": 5, "N": 15, "O": 45, "Si": 26}, "density_g_per_cm3": 2.857, "youngs_modulus_gpa": 144.585, "mean_coordination": 4.579, "mean_bond_length_angstrom": 1.858, "formation_energy_ev_per_atom": -2.545, "static_dielectric_constant": 7.609, "refractive_index": 1.707, "tauc_gap_ev": 5.889, "bulk_modulus_gpa": 101.068, "shear_modulus_gpa": 57.303, "electronic_dielectric_constant": 2.864, "hse06_gap_between_levels_at_gamma_ev": 4.885, "failures": [], "structure_from_the_learned_potential": {"cubic_cell_side_angstrom": 10.612, "positions_angstrom": {"Al": [[10.185, 7.243, 4.252], [10.06, 7.092, 9.563], [9.154, 6.301, 1.798], [4.315, 4.659, 0.436], [4.514, 7.705, 10.154], [4.528, 0.688, 7.451], [3.403, 6.322, 2.298]], "Ca": [[4.592, 4.184, 4.687], [0.856, 4.12, 3.272], [6.367, 2.293, 10.084], [9.672, 10.215, 9.201], [1.955, 9.646, 5.902]], "N": [[7.172, 5.731, 8.504], [6.054, 8.288, 7.371], [6.248, 0.586, 6.8], [8.799, 7.999, 8.374], [3.35, 4.493, 9.362], [9.985, 7.799, 2.542], [2.207, 5.507, 6.819], [7.092, 4.177, 3.458], [1.115, 6.094, 9.52], [3.513, 9.111, 0.055], [1.341, 9.876, 1.921], [8.108, 4.543, 6.073], [10.424, 1.122, 0.077], [3.584, 0.47, 1.425], [2.383, 3.273, 5.077]], "O": [[2.487, 1.571, 9.86], [8.818, 1.924, 6.603], [5.469, 4.911, 6.5], [5.963, 1.492, 1.659], [9.34, 2.971, 4.233], [2.425, 4.976, 1.415], [3.766, 7.104, 8.528], [0.071, 9.408, 7.122], [7.457, 1.281, 3.584], [8.105, 0.178, 1.174], [2.889, 5.842, 4.065], [10.581, 5.281, 1.418], [4.204, 2.953, 0.845], [8.197, 9.581, 6.218], [6.287, 9.579, 2.537], [4.815, 5.001, 2.492], [1.717, 0.772, 4.144], [10.025, 0.809, 2.789], [4.096, 2.061, 3.551], [1.194, 7.498, 4.978], [6.892, 3.069, 7.918], [4.215, 2.343, 7.966], [0.054, 3.961, 6.126], [4.938, 0.509, 9.408], [5.096, 7.278, 2.926], [3.724, 9.614, 7.559], [5.736, 9.196, 4.977], [1.702, 2.989, 7.795], [3.718, 9.28, 3.247], [3.57, 7.653, 5.955], [6.378, 7.481, 9.964], [9.381, 5.64, 3.77], [6.146, 4.599, 0.017], [2.181, 7.685, 1.859], [0.941, 3.551, 10.393], [8.652, 2.681, 1.686], [1.476, 2.108, 1.907], [9.33, 7.392, 5.73], [7.929, 0.969, 8.927], [6.883, 6.451, 4.264], [4.212, 6.442, 0.612], [0.027, 8.379, 0.028], [3.489, 0.826, 5.904], [8.781, 6.217, 10.522], [7.274, 6.228, 1.633]], "Si": [[4.373, 1.821, 1.952], [7.481, 1.552, 7.511], [1.159, 2.043, 0.244], [2.441, 6.567, 5.446], [1.173, 5.064, 0.328], [2.934, 1.749, 4.73], [7.115, 5.869, 10.313], [1.641, 3.88, 6.446], [9.233, 3.29, 5.861], [3.75, 0.163, 10.388], [6.594, 9.625, 6.302], [2.985, 9.413, 1.739], [3.002, 2.938, 8.774], [1.007, 0.69, 2.682], [7.157, 7.424, 8.372], [5.245, 8.798, 3.504], [4.337, 8.143, 7.311], [6.204, 5.835, 2.837], [9.357, 1.215, 1.331], [6.814, 4.601, 7.268], [6.961, 0.387, 2.313], [7.932, 5.235, 4.542], [0.603, 8.376, 1.576], [9.344, 8.565, 6.81], [8.028, 2.797, 3.22], [2.537, 5.77, 8.551]]}}, "structure_relaxed_by_dft": {"cubic_cell_side_angstrom": 10.6, "positions_angstrom": {"Al": [[10.166, 7.228, 4.247], [10.056, 7.091, 9.554], [9.147, 6.296, 1.799], [4.315, 4.654, 0.442], [4.508, 7.695, 10.142], [4.525, 0.691, 7.445], [3.394, 6.315, 2.292]], "Ca": [[4.6, 4.179, 4.693], [0.881, 4.125, 3.263], [6.383, 2.303, 10.095], [9.683, 10.218, 9.175], [1.972, 9.625, 5.863]], "N": [[7.172, 5.727, 8.51], [6.061, 8.28, 7.358], [6.246, 0.598, 6.774], [8.8, 7.993, 8.368], [3.347, 4.493, 9.354], [9.971, 7.793, 2.54], [2.207, 5.501, 6.81], [7.06, 4.17, 3.464], [1.112, 6.092, 9.506], [3.51, 9.1, 0.052], [1.337, 9.87, 1.931], [8.093, 4.534, 6.075], [10.409, 1.129, 0.078], [3.58, 0.473, 1.419], [2.39, 3.27, 5.08]], "O": [[2.484, 1.57, 9.846], [8.823, 1.921, 6.609], [5.456, 4.915, 6.508], [5.955, 1.485, 1.664], [9.312, 2.981, 4.223], [2.42, 4.967, 1.417], [3.763, 7.097, 8.514], [0.099, 9.376, 7.108], [7.446, 1.265, 3.587], [8.091, 0.166, 1.168], [2.879, 5.825, 4.054], [10.566, 5.267, 1.421], [4.2, 2.946, 0.828], [8.208, 9.578, 6.215], [6.275, 9.55, 2.527], [4.798, 4.982, 2.484], [1.709, 0.78, 4.143], [10.002, 0.825, 2.783], [4.094, 2.058, 3.549], [1.187, 7.484, 4.97], [6.889, 3.064, 7.927], [4.204, 2.346, 7.941], [0.059, 3.963, 6.098], [4.943, 0.521, 9.389], [5.075, 7.258, 2.928], [3.734, 9.602, 7.55], [5.735, 9.179, 4.973], [1.689, 2.983, 7.795], [3.708, 9.278, 3.258], [3.564, 7.649, 5.94], [6.366, 7.48, 9.955], [9.357, 5.632, 3.757], [6.144, 4.587, 0.023], [2.183, 7.679, 1.862], [0.943, 3.549, 10.371], [8.604, 2.675, 1.671], [1.477, 2.115, 1.904], [9.31, 7.371, 5.726], [7.922, 0.955, 8.921], [6.866, 6.44, 4.258], [4.205, 6.431, 0.61], [0.037, 8.387, 0.022], [3.491, 0.816, 5.897], [8.779, 6.225, 10.517], [7.26, 6.21, 1.621]], "Si": [[4.363, 1.821, 1.946], [7.474, 1.55, 7.505], [1.157, 2.045, 0.24], [2.437, 6.554, 5.437], [1.17, 5.062, 0.324], [2.933, 1.747, 4.73], [7.112, 5.869, 10.328], [1.638, 3.875, 6.444], [9.223, 3.287, 5.854], [3.762, 0.158, 10.376], [6.601, 9.622, 6.291], [2.98, 9.403, 1.739], [3.002, 2.938, 8.766], [0.997, 0.697, 2.68], [7.158, 7.418, 8.369], [5.233, 8.779, 3.505], [4.343, 8.13, 7.296], [6.188, 5.814, 2.831], [9.335, 1.217, 1.321], [6.804, 4.598, 7.277], [6.949, 0.373, 2.312], [7.919, 5.227, 4.545], [0.598, 8.376, 1.581], [9.345, 8.548, 6.807], [7.999, 2.791, 3.215], [2.534, 5.766, 8.544]]}}, "run_times": ["melt and quench on the learned potential PET-MAD-S 1.6 (with VASP's single points, to correct its pressure), 6 runs (98 to 100 atoms): 6,333 to 6,949 s each on 4 vCPUs (AMD EPYC).", "r²SCAN+rVV10 relaxation in VASP, 6 runs (98 to 100 atoms): 229 to 389 s each on 16 vCPUs (AMD EPYC, Intel Xeon).", "r²SCAN response to a field in VASP, 4 runs (98 to 100 atoms): 614 to 1,574 s each on 16 vCPUs (AMD EPYC, Intel Xeon).", "r²SCAN+rVV10 force constants in VASP, 4 runs (98 to 100 atoms): 421 to 606 s each on 16 vCPUs (AMD EPYC).", "r²SCAN+rVV10 elastic constants in VASP, 6 runs (98 to 100 atoms): 669 to 1,050 s each on 16 vCPUs (AMD EPYC, Intel Xeon).", "HSE06 levels in VASP, 4 runs (98 to 100 atoms): 99 to 232 s each on 16 vCPUs (AMD EPYC, Intel Xeon).", "r²SCAN optical spectrum in VASP, 4 runs (98 to 100 atoms): 472 to 633 s each on 16 vCPUs (AMD EPYC)."]}